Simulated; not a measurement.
{"material": "Pd(111) on LaAlO₃(11−20) (rhombohedral perovskite structure)", "family": "metal films on oxides and halides", "design": {"metal": "Pd(111)", "substrate": "LaAlO3(11-20)"}, "interface": "Pd(111) on LaAlO₃(11−20) (rhombohedral perovskite structure)", "metal_structure": "fcc", "model": "A clean film on a clean face, at 0 K. It is strained to a common cell with at least six of its atoms to a layer, and never to a smaller one or a multiple of that, even where the two lattices match, so it usually meets the face at many different sites. The work of adhesion is the work to part them, or twice the metal's surface energy if that is less. The contact angle follows from it by the Young–Dupré equation.", "method": "r²SCAN+rVV10 with PAW at 450 eV, in the DFT code. The learned potential PET-MAD searched for the face's reconstruction and the film's placing, and DFT relaxed the lowest that it found, with the ceramic's lower half held and the film's outer layers rigid. There is no dipole correction. Each material's crystal and surface energy, and an insulator's band edges, were calculated once beforehand, and aren't among this design's timed runs.", "check_against_measurements": {"summary": "The work of adhesion was compared with published wetting, mostly read at second hand (Harding 1970, Ogino 1973, Li 1992, Gladkikh 2015, and others). Nearly all is of liquid drops, whose works were divided by 0.78, the median ratio of the liquids' measured tensions to the calculated surface energies. On 46 pairs, changes were 0.73 J/m² off, against 0.84 for predicting none, but changes of substrate alone were no better than predicting none, and Fe, Co and Ni on silica came out about 1 J/m² too low. So the least change is supported only for a change of metal. A single contact angle, fitted to all pairs, does better, at 0.60. Pairs that reacted in the laboratory were left out, though some are allowed here, such as Ti on MgO. The angle was not scored, and the height and the barrier are unchecked. Three pairs that were found later, on Y₂O₃ and BaTiO₃, were missed by 0.4 to 0.6 J/m², and leave those figures nearly as they are. Only 16 of the listed crystals were compared, so the rest are unchecked, as are films of Sb, Bi and compounds.", "properties": {"work of adhesion": {"bar": "missed, with an error in a change of 0.73 J/m² where at most 0.45 was allowed, and 73% of signs right where 80% were needed", "least_change_taken_as_resolved": "0.8 J/m²"}}, "failed": {"a work of adhesion's change between two substrates": "an error in a change of 0.68 J/m², against a bar of 0.45 and 0.60 for predicting no change"}}, "work_of_adhesion_J_per_m2": 1.37, "work_to_part_J_per_m2": 1.37, "work_to_part_before_sides_relax_J_per_m2": 1.52, "work_to_part_by_PET_MAD_J_per_m2": 0.99, "given_back_as_sides_relax_J_per_m2": {"film": 0.04, "ceramic": 0.11}, "contact_angle_degrees": 106, "metal_surface_energy_J_per_m2": 1.89, "ceramic_surface_energy_mean_of_both_faces_J_per_m2": 1.86, "first_layer_above_highest_ceramic_atom_angstrom": 1.9, "first_layer_to_nearest_ceramic_atom": {"Pd–O": {"least_angstrom": 2.06, "mean_angstrom": 2.63, "film_atoms": 12, "film_atoms_near_the_least": 4, "near_means_within_angstrom": 0.35}, "Pd–La": {"least_angstrom": 2.96, "mean_angstrom": 3.39, "film_atoms": 12, "film_atoms_near_the_least": 5, "near_means_within_angstrom": 0.35}, "Pd–Al": {"least_angstrom": 3.09, "mean_angstrom": 3.55, "film_atoms": 12, "film_atoms_near_the_least": 4, "near_means_within_angstrom": 0.35}}, "in_the_top_angstrom_of_a_cell_of_the_bare_face": "3 O and 2 La", "area_angstrom2": 80.8, "film_principal_strains": [0.058, -0.0291], "angle_as_laid_between_film_shortest_in_plane_bond_and_face_shortest_repeat_degrees": 0.0, "k_mesh": [5, 2, 1], "electron_barrier_with_HSE06_edges_eV": 2.26, "ceramic_HSE06_gap_on_its_mesh_eV": 5.29, "barrier_range_over_the_middle_atoms_eV": 0.32, "barrier_definition": "The bulk's HSE06 conduction edge, lined up on the electrostatic potential at the slab's middle atoms, less the slab's r²SCAN+rVV10 Fermi level. The range is the span of those atoms' line-ups. That span is between single sites of a thin, relaxed slab, and isn't the mean's error. In 173 test designs the innermost atoms alone moved the mean by at most about 0.25 eV.", "bulk_HSE06_and_r2SCAN_edges_seconds_on_16_CPUs": 36, "crystals": ["LaAlO₃ is indexed in R-3c, with a = 5.353 Å, c = 13.077 Å, as DFT relaxed it. It started from the Crystallography Open Database's entry 1521190, which PET-MAD relaxed first."], "structure_relaxed_by_PET_MAD": {"cell_angstrom": [[-0.014, 5.344, 0.0], [-15.127, 0.0, 0.0], [0.0, 0.0, 29.733]], "elements": ["O", "O", "O", "O", "O", "O", "La", "La", "La", "La", "Al", "Al", "Al", "Al", "O", "O", "O", "O", "O", "O", "O", "O", "O", "O", "O", "O", "La", "La", "La", "La", "Al", "Al", "Al", "Al", "O", "O", "O", "O", "O", "O", "O", "O", "O", "O", "O", "O", "La", "La", "La", "La", "Al", "Al", "Al", "Al", "O", "O", "O", "O", "O", "O", "O", "O", "O", "O", "O", "O", "La", "La", "La", "La", "Al", "Al", "Al", "Al", "O", "O", "O", "O", "O", "O", "Pd", "Pd", "Pd", "Pd", "Pd", "Pd", "Pd", "Pd", "Pd", "Pd", "Pd", "Pd", "Pd", "Pd", "Pd", "Pd", "Pd", "Pd", "Pd", "Pd", "Pd", "Pd", "Pd", "Pd", "Pd", "Pd", "Pd", "Pd", "Pd", "Pd", "Pd", "Pd", "Pd", "Pd", "Pd", "Pd", "Pd", "Pd", "Pd", "Pd", "Pd", "Pd", "Pd", "Pd", "Pd", "Pd", "Pd", "Pd"], "positions_angstrom": [[-3.806, 1.671, 5.5], [-11.37, 1.671, 5.5], [-7.553, 3.668, 5.5], [-15.117, 3.668, 5.5], [-1.905, 5.341, 6.412], [-9.469, 5.341, 6.412], [-1.898, 2.67, 6.418], [-9.462, 2.67, 6.418], [-5.68, 2.669, 6.457], [-13.243, 2.669, 6.457], [-0.032, 5.124, 6.594], [-7.596, 5.124, 6.594], [-3.764, 0.216, 6.594], [-11.328, 0.216, 6.594], [-5.687, 5.342, 6.539], [-13.251, 5.342, 6.539], [-3.74, 3.911, 7.615], [-11.304, 3.911, 7.615], [-0.057, 1.429, 7.616], [-7.62, 1.429, 7.616], [-0.078, 4.144, 8.091], [-7.641, 4.144, 8.091], [-3.719, 1.197, 8.091], [-11.282, 1.197, 8.091], [-5.68, 2.671, 9.063], [-13.244, 2.671, 9.063], [-5.687, 5.342, 9.209], [-13.25, 5.342, 9.209], [-1.904, 5.342, 9.22], [-9.468, 5.342, 9.22], [-3.802, 2.677, 9.187], [-11.365, 2.677, 9.187], [-15.122, 2.665, 9.187], [-7.558, 2.665, 9.187], [-1.898, 2.671, 9.292], [-9.462, 2.671, 9.292], [-7.461, 1.261, 10.464], [-15.025, 1.261, 10.464], [-3.898, 4.082, 10.464], [-11.462, 4.082, 10.464], [-7.468, 3.933, 10.614], [-15.032, 3.933, 10.614], [-3.891, 1.41, 10.614], [-11.455, 1.41, 10.614], [-1.902, 5.348, 11.752], [-9.471, 5.339, 11.749], [-1.882, 2.667, 11.849], [-9.481, 2.678, 11.846], [-5.68, 2.673, 11.839], [-13.246, 2.674, 11.857], [-15.14, 5.344, 11.898], [-7.579, 5.351, 11.896], [-3.779, -0.007, 11.897], [-11.345, -0.001, 11.896], [-5.686, 5.341, 12.022], [-13.25, 5.342, 12.009], [-3.685, 3.861, 13.015], [-11.285, 3.872, 13.023], [-0.071, 1.472, 13.022], [-7.672, 1.489, 13.009], [-3.712, 1.176, 13.469], [-11.268, 1.216, 13.454], [-0.089, 4.128, 13.457], [-7.651, 4.173, 13.471], [-5.678, 2.682, 14.377], [-13.241, 2.673, 14.455], [-5.685, 5.342, 14.616], [-13.246, 5.345, 14.581], [-1.913, 5.315, 14.756], [-9.456, 5.383, 14.753], [-3.776, 2.767, 14.449], [-11.336, 2.801, 14.492], [-0.017, 2.542, 14.492], [-7.581, 2.582, 14.444], [-1.893, 2.637, 14.659], [-9.463, 2.701, 14.66], [-7.482, 1.192, 15.599], [-15.072, 1.053, 15.57], [-3.866, 4.161, 15.611], [-11.403, 4.29, 15.566], [-9.381, 3.207, 17.531], [-9.43, 5.886, 17.632], [-11.905, 4.585, 17.536], [-14.465, 3.451, 17.445], [-11.917, 7.255, 17.412], [-14.475, 6.125, 17.521], [-16.939, 4.769, 17.632], [-19.473, 3.422, 17.507], [-16.998, 7.464, 17.549], [-19.469, 6.1, 17.477], [-6.913, 4.525, 17.523], [-6.916, 7.186, 17.495], [-7.829, 3.274, 19.766], [-7.821, 5.949, 19.811], [-10.355, 4.594, 19.81], [-12.876, 3.263, 19.745], [-10.399, 7.277, 19.777], [-12.883, 5.938, 19.695], [-15.354, 4.677, 19.786], [-17.922, 3.369, 19.806], [-15.405, 7.359, 19.782], [-17.93, 6.051, 19.796], [-20.436, 4.724, 19.772], [-20.452, 7.405, 19.671], [-6.23, 3.315, 21.987], [-6.237, 5.987, 21.987], [-8.755, 4.651, 21.987], [-11.273, 3.315, 21.987], [-8.762, 7.322, 21.987], [-11.279, 5.987, 21.987], [-13.797, 4.651, 21.987], [-16.315, 3.315, 21.987], [-13.804, 7.322, 21.987], [-16.322, 5.987, 21.987], [-18.84, 4.651, 21.987], [-18.846, 7.322, 21.987], [-9.592, 3.315, 24.233], [-9.599, 5.987, 24.233], [-12.116, 4.651, 24.233], [-14.634, 3.315, 24.233], [-12.123, 7.322, 24.233], [-14.641, 5.987, 24.233], [-17.159, 4.651, 24.233], [-19.677, 3.315, 24.233], [-17.166, 7.322, 24.233], [-19.684, 5.987, 24.233], [-7.074, 4.651, 24.233], [-7.081, 7.322, 24.233]]}, "structure_relaxed_by_DFT": {"cell_angstrom": [[-0.014, 5.344, 0.0], [-15.127, 0.0, 0.0], [0.0, 0.0, 29.733]], "elements": ["O", "O", "O", "O", "O", "O", "La", "La", "La", "La", "Al", "Al", "Al", "Al", "O", "O", "O", "O", "O", "O", "O", "O", "O", "O", "O", "O", "La", "La", "La", "La", "Al", "Al", "Al", "Al", "O", "O", "O", "O", "O", "O", "O", "O", "O", "O", "O", "O", "La", "La", "La", "La", "Al", "Al", "Al", "Al", "O", "O", "O", "O", "O", "O", "O", "O", "O", "O", "O", "O", "La", "La", "La", "La", "Al", "Al", "Al", "Al", "O", "O", "O", "O", "O", "O", "Pd", "Pd", "Pd", "Pd", "Pd", "Pd", "Pd", "Pd", "Pd", "Pd", "Pd", "Pd", "Pd", "Pd", "Pd", "Pd", "Pd", "Pd", "Pd", "Pd", "Pd", "Pd", "Pd", "Pd", "Pd", "Pd", "Pd", "Pd", "Pd", "Pd", "Pd", "Pd", "Pd", "Pd", "Pd", "Pd", "Pd", "Pd", "Pd", "Pd", "Pd", "Pd", "Pd", "Pd", "Pd", "Pd", "Pd", "Pd"], "positions_angstrom": [[-3.806, 1.671, 5.5], [-11.37, 1.671, 5.5], [-7.553, 3.668, 5.5], [-15.117, 3.668, 5.5], [-1.905, 5.341, 6.412], [-9.469, 5.341, 6.412], [-1.898, 2.67, 6.418], [-9.462, 2.67, 6.418], [-5.68, 2.669, 6.457], [-13.243, 2.669, 6.457], [-0.032, 5.124, 6.594], [-7.596, 5.124, 6.594], [-3.764, 0.216, 6.594], [-11.328, 0.216, 6.594], [-5.687, 5.342, 6.539], [-13.251, 5.342, 6.539], [-3.74, 3.911, 7.615], [-11.304, 3.911, 7.615], [-0.057, 1.429, 7.616], [-7.62, 1.429, 7.616], [-0.078, 4.144, 8.091], [-7.641, 4.144, 8.091], [-3.719, 1.197, 8.091], [-11.282, 1.197, 8.091], [-5.68, 2.671, 9.063], [-13.244, 2.671, 9.063], [-5.687, 5.342, 9.209], [-13.25, 5.342, 9.209], [-1.904, 5.342, 9.22], [-9.468, 5.342, 9.22], [-3.802, 2.677, 9.187], [-11.365, 2.677, 9.187], [-15.122, 2.665, 9.187], [-7.558, 2.665, 9.187], [-1.898, 2.671, 9.292], [-9.462, 2.671, 9.292], [-7.461, 1.261, 10.464], [-15.025, 1.261, 10.464], [-3.898, 4.082, 10.464], [-11.462, 4.082, 10.464], [-7.468, 3.933, 10.614], [-15.032, 3.933, 10.614], [-3.891, 1.41, 10.614], [-11.455, 1.41, 10.614], [-1.902, 5.351, 11.757], [-9.469, 5.338, 11.757], [-1.881, 2.665, 11.855], [-9.477, 2.68, 11.853], [-5.677, 2.673, 11.842], [-13.242, 2.672, 11.855], [-15.138, 5.345, 11.888], [-7.573, 5.353, 11.892], [-3.784, -0.007, 11.893], [-11.346, -0.002, 11.889], [-5.685, 5.344, 12.018], [-13.249, 5.344, 11.997], [-3.687, 3.861, 13.01], [-11.292, 3.873, 13.014], [-0.066, 1.468, 13.016], [-7.665, 1.491, 13.003], [-3.715, 1.177, 13.467], [-11.27, 1.218, 13.444], [-0.084, 4.126, 13.446], [-7.64, 4.175, 13.467], [-5.675, 2.68, 14.375], [-13.242, 2.673, 14.437], [-5.683, 5.346, 14.616], [-13.247, 5.344, 14.553], [-1.906, 5.31, 14.711], [-9.456, 5.385, 14.711], [-3.773, 2.775, 14.444], [-11.34, 2.81, 14.487], [-0.014, 2.532, 14.485], [-7.578, 2.578, 14.437], [-1.892, 2.639, 14.63], [-9.46, 2.709, 14.629], [-7.492, 1.184, 15.584], [-15.081, 1.051, 15.559], [-3.854, 4.172, 15.6], [-11.399, 4.3, 15.544], [-9.356, 3.246, 17.485], [-9.411, 5.922, 17.618], [-11.903, 4.606, 17.515], [-14.45, 3.409, 17.424], [-11.88, 7.276, 17.406], [-14.42, 6.087, 17.502], [-16.913, 4.705, 17.604], [-19.479, 3.364, 17.471], [-16.978, 7.398, 17.505], [-19.453, 6.058, 17.476], [-6.891, 4.536, 17.496], [-6.875, 7.204, 17.463], [-7.838, 3.277, 19.723], [-7.813, 5.956, 19.761], [-10.368, 4.613, 19.759], [-12.876, 3.273, 19.702], [-10.39, 7.302, 19.739], [-12.886, 5.948, 19.672], [-15.357, 4.671, 19.746], [-17.931, 3.337, 19.75], [-15.41, 7.352, 19.733], [-17.923, 6.021, 19.751], [-20.431, 4.703, 19.726], [-20.454, 7.388, 19.644], [-6.262, 3.314, 21.926], [-6.269, 5.986, 21.926], [-8.787, 4.65, 21.926], [-11.304, 3.314, 21.926], [-8.793, 7.322, 21.926], [-11.311, 5.986, 21.926], [-13.829, 4.65, 21.926], [-16.347, 3.314, 21.926], [-13.836, 7.322, 21.926], [-16.354, 5.986, 21.926], [-18.872, 4.65, 21.926], [-18.878, 7.322, 21.926], [-9.624, 3.314, 24.172], [-9.63, 5.986, 24.172], [-12.148, 4.65, 24.172], [-14.666, 3.314, 24.172], [-12.155, 7.322, 24.172], [-14.673, 5.986, 24.172], [-17.191, 4.65, 24.172], [-19.709, 3.314, 24.172], [-17.198, 7.322, 24.172], [-19.715, 5.986, 24.172], [-7.106, 4.65, 24.172], [-7.113, 7.322, 24.172]]}, "run_times": ["search of a film's placings with PET-MAD (128 atoms): 99 s on 16 vCPUs (AMD EPYC).", "r²SCAN+rVV10 relaxation of a slab, 5 runs (48 to 128 atoms): 36 to 355 s each on 16 vCPUs (AMD EPYC, Intel Xeon).", "r²SCAN+rVV10 levels of a slab (128 atoms): 218 s on 16 vCPUs (Intel Xeon)."]}